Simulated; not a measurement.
{"formula": "GaAl3Sb4", "space_group": "P-43m", "property": "band gap's change with temperature", "method": {"name": "the non-adiabatic theory of Allen, Heine and Cardona, with r²SCAN's electrons and harmonic phonons from displaced atoms in a supercell, and a learned potential's thermal expansion", "program": "VASP 6.6.1, with our DFT code for the Born charges, the electronic permittivity and the expansion's effect on the gap; UPET 0.3.1 for the learned potentials; phonopy 4.13.0 to test the phonons; and our own scripts for the force constants, the longest polar waves, Fröhlich's estimate and the expansion", "known_error": "In our tests on tetrahedral group IV, III–V and II–VI semiconductors, 12 slopes near 300 K were typically 12% off measurement, mostly too gentle, and 15 zero-point shifts 40% off (most against the values in Miglio et al., arXiv:2011.12765), mostly too large in size, but other crystals may err far more: in LiH the method missed nearly all of the gap's measured fall from 0 to 300 K."}, "notes": ["Each shift, and each change of the cell, is from the static crystal, whose atoms are at rest. A band edge's shift is positive upward in energy. The edges' wave vectors are the ground state's, and a real or warm crystal may order its valleys otherwise. Excitons, spin–orbit coupling and the phonons' anharmonicity are left out.", "The thermal expansion is by the quasi-harmonic approximation to first order, in the learned potential PET-OMAD, on a structure that the potential relaxed and DFT didn't. Its strains are put on the cell that is given, and DFT gives their effect on the gap.", "Such potentials' expansions are typically 10 to 20% off measurement, and sometimes far more.", "The phonons were calculated in one supercell, of 64 atoms and with one wave vector for its electrons, and interpolated to a mesh of 12×12×12, with a correction for longer polar waves.", "With Sb, spin–orbit coupling can change an edge and its shift.", "The vibrations are calculated without rVV10, in the cell that was relaxed with it.", "Fröhlich's binding, αħω, is what the field of the polar phonons alone would give a carrier at its band edge, and is only for comparison. Its mass is the square of the mean of √m over directions and over the edge's bands, a polar phonon's energy from the edge.", "The gap at 300 K is the ground state's gap without spin–orbit coupling plus the shift, so it has that gap's error.", "The remaining notes are on the crystal's structure and ground state.", "Without spin–orbit coupling, a narrow gap in r²SCAN+rVV10 of a compound of Sb, Te, Hg or Tl can be too wide as well as too narrow.", "With spin–orbit coupling a gap in r²SCAN+rVV10 is usually too narrow, so it needn't be nearer the real one than the gap without."], "structure": {"cell": {"a": 6.146}, "sites": [["Ga", "1a", 0, 0, 0], ["Al", "3c", 0, 0.5, 0.5], ["Sb", "4e", 0.2494, 0.2494, 0.2494]], "relaxed_in": "r²SCAN+rVV10", "starting_structure": "an ordered model of a disordered alloy, made by putting other elements into a structure from the Materials Project or the Crystallography Open Database and relaxing it with the learned potential PET-OMat"}, "values": {"slope_at_300_K_meV_per_K": -0.29, "zero_point_shift_meV": -45, "shift_at_300_K_meV": -108, "change_from_0_to_300_K_meV": -63, "band_gap_at_300_K_in_r²SCAN+rVV10_eV": 0.66, "by_vibrations_at_a_fixed_lattice": {"slope_at_300_K_meV_per_K": -0.27, "zero_point_shift_meV": -36, "shift_at_300_K_meV": -97}, "by_thermal_expansion": {"slope_at_300_K_meV_per_K": -0.02, "zero_point_shift_meV": -9, "shift_at_300_K_meV": -10}, "valence_edge_at_a_fixed_lattice": {"at": "Γ", "slope_at_300_K_meV_per_K": 0.16, "zero_point_shift_meV": 22, "shift_at_300_K_meV": 57}, "conduction_edge_at_a_fixed_lattice": {"at": "R", "slope_at_300_K_meV_per_K": -0.11, "zero_point_shift_meV": -14, "shift_at_300_K_meV": -40}, "frohlich_coupling": {"hole": 0.11, "electron": 0.063}, "frohlich_binding_meV": {"hole": 4, "electron": 2}, "frohlich_mass_m_e": {"hole": 0.39, "electron": 0.13}, "mean_electronic_permittivity": 11.2, "mean_static_permittivity": 12.5, "mean_polar_phonon_meV": 36, "mean_phonon_meV": 23, "rms_displacement_along_one_axis_pm": {"Al": {"0 K": 5.4, "300 K": 10.3}, "Ga": {"0 K": 4.5, "300 K": 10.4}, "Sb": {"0 K": 3.9, "300 K": 9.6}}, "volume_change_in_a_learned_potential_percent": {"0 K": 0.36, "300 K": 0.43}}, "ground_state": {"method": "r²SCAN+rVV10", "program": "our DFT code", "energy_above_hull_meV_per_atom": 2, "band_gap_eV": 0.77, "band_gap_with_spin_orbit_eV": 0.56, "magnetic_order": "none"}, "notes_on_the_results": {"notes": ["A second learned potential, PET-MAD, gives its own expansion, likewise of a structure that it relaxed, which moves the gap by −9 meV at 0 K and −12 meV at 300 K, with a slope of −0.028 meV/K.", "Halving that mesh moves the shifts at 0 and 300 K by 4 and 2 meV, and the slope by 0.01 meV/K.", "In VASP's runs for the vibrations, the gap between the wave vectors of the ground state's edges is 0.78 eV before any shift."]}, "run_times": {"this_property": ["Our DFT code, r²SCAN single point (8 atoms, 5×5×5 k-mesh): 6 s on 4 vCPUs (AMD EPYC).", "Our DFT code, r²SCAN DFPT permittivity and Born charges with their ground state (8 atoms, 5×5×5 k-mesh, 7×7×7 k-mesh for the density and further k-points of its own for the field's response): 25 s on 16 vCPUs (AMD EPYC).", "The learned potential PET-OMAD, relaxation, and quasi-harmonic phonons in supercells (8-atom unit cell): 49 s on 4 vCPUs (AMD EPYC).", "Our DFT code, r²SCAN+rVV10 single point, 7 runs (8 atoms, 256 k-points): 8 to 9 s each on 4 vCPUs (AMD EPYC), summing to 60 s.", "Our DFT code, r²SCAN+rVV10 single point with band energies, 7 runs (8 atoms, 5×5×5 k-mesh, bands at 26 k-points): 10 to 12 s each on 4 vCPUs (AMD EPYC), summing to 77 s.", "The learned potential PET-MAD, relaxation, and quasi-harmonic phonons in supercells (8-atom unit cell): 1.9 min on 4 vCPUs (AMD EPYC)."]}}